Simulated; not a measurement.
{"formula": "Bi2Te3", "space_group": "P-3m1", "property": "Seebeck coefficient against doping and temperature", "of": {"carriers": "holes"}, "method": {"name": "Boltzmann equation at a constant relaxation time, on r²SCAN's bands with spin–orbit coupling and without rVV10", "program": "The DFT code and BoltzTraP2 26.3.1", "known_error": "In our tests on six undoped semimetals at 300 K, it had the wrong sign in four, and missed the measured coefficients by 9 to 177 μV/K. In later tests with the DFT code on ScAs and WSi₂, whose bands overlap by over 1 eV, it had the right signs, and missed their small coefficients by up to 7 μV/K. In our tests on 18 doped crystals with gaps under 1 eV in r²SCAN, it missed 76 measured coefficients by 24 μV/K in the median, and nine in ten by under 100. Our checks add no k-points between the lines that a note describes, so a value can occasionally be off by several times what they show, above all where many bands cross near an edge, as in a supercell."}, "notes": ["The undoped values hang on the gap, and the coefficient above all on the assumption that electrons and holes have the same relaxation time.", "Each mass is that of one parabolic band with as many holes and the same conductivity or Seebeck coefficient. Those are of the holes alone, and count the undoped crystal's own among them.", "The values without an axis are for grains of all orientations side by side.", "While one sign of carrier conducts, the coefficient depends on how the relaxation time changes with energy, and not on its length. The second set of values has scattering in proportion to the density of states, which in doped crystals missed measurements by more, nearly always falling short, and sometimes had the wrong sign.", "Doping only moves the Fermi level in the static crystal's bands, which is crude at 10²¹ per cm³. Phonon drag and polarons are left out, and whether the crystal can be so doped or so heated isn't calculated.", "The remaining notes are on the crystal's structure and ground state.", "The ground state's two gaps alone don't show whether spin–orbit coupling has inverted the bands.", "Without spin–orbit coupling, the gap in r²SCAN+rVV10 of a compound of Pb, Bi or Po can be far wider than the real one, as it is in PbTe and Bi₂Te₃.", "With spin–orbit coupling a gap in r²SCAN+rVV10 is usually too narrow, unless the bands are inverted, so it needn't be nearer the real one than the gap without."], "caution": "Some of these results are doubtful; see the notes after them.", "structure": {"cell": {"a": 4.376, "c": 10.745}, "sites": [["Bi", "2d", "1/3", "2/3", 0.1907], ["Te", "1a", 0, 0, 0], ["Te", "2d", "1/3", "2/3", 0.6492]], "relaxed_in": "r²SCAN+rVV10", "starting_structure": "a calculated one from the Alexandria database"}, "values": {"net_doping_per_cm3": [1e+18, 1e+19, 1e+20, 1e+21], "seebeck_coefficient_microvolt_per_K": {"300 K": [9, 260, 121, 59], "600 K": [-38, 21, 176, 102], "900 K": [-22, -4, 142, 141]}, "seebeck_coefficient_with_scattering_by_density_of_states_microvolt_per_K": {"300 K": [-196, 61, 87, -21], "600 K": [-138, -136, 30, 5], "900 K": [-111, -113, -88, 22]}, "seebeck_coefficient_by_axis_microvolt_per_K": {"a": {"300 K": [-36, 250, 121, 54], "600 K": [-66, -13, 166, 94], "900 K": [-50, -35, 111, 131]}, "c": {"300 K": [392, 297, 122, 76], "600 K": [298, 302, 210, 124], "900 K": [265, 276, 275, 166]}}, "conductivity_over_relaxation_time_1e18_per_ohm_m_s": {"300 K": [0.39, 0.85, 6.5, 33], "600 K": [2.5, 2.3, 5.4, 32], "900 K": [5.2, 5.1, 6.1, 31]}, "conductivity_over_relaxation_time_by_axis_1e18_per_ohm_m_s": {"a": {"300 K": [0.53, 1.0, 7.6, 37], "600 K": [3.4, 3.1, 6.3, 36], "900 K": [7.2, 6.9, 7.4, 34]}, "c": {"300 K": [0.12, 0.54, 4.3, 25], "600 K": [0.58, 0.77, 3.5, 26], "900 K": [1.4, 1.5, 3.5, 26]}}, "undoped_seebeck_coefficient_microvolt_per_K": {"300 K": -73, "600 K": -44, "900 K": -24}, "undoped_seebeck_coefficient_with_scattering_by_density_of_states_microvolt_per_K": {"300 K": -202, "600 K": -138, "900 K": -111}, "undoped_seebeck_coefficient_by_axis_microvolt_per_K": {"a": {"300 K": -110, "600 K": -71, "900 K": -51}, "c": {"300 K": 391, "600 K": 296, "900 K": 264}}, "undoped_conductivity_over_relaxation_time_1e18_per_ohm_m_s": {"300 K": 0.42, "600 K": 2.5, "900 K": 5.2}, "undoped_conductivity_over_relaxation_time_by_axis_1e18_per_ohm_m_s": {"a": {"300 K": 0.58, "600 K": 3.4, "900 K": 7.2}, "c": {"300 K": 0.094, "600 K": 0.56, "900 K": 1.4}}, "undoped_carriers_of_each_sign_per_cm3": {"300 K": 1.6e+18, "600 K": 1.3e+19, "900 K": 3.6e+19}, "fermi_level_below_the_valence_band_top_eV": {"300 K": [-0.07, -0.03, 0.05, 0.25], "600 K": [-0.1, -0.08, 0.01, 0.22], "900 K": [-0.14, -0.13, -0.04, 0.19]}, "conductivity_mass_in_electron_masses": {"300 K": [0.35, 0.36, 0.43, 0.85], "600 K": [0.51, 0.51, 0.56, 0.87], "900 K": [0.66, 0.66, 0.69, 0.91]}, "seebeck_mass_in_electron_masses": {"300 K": [1.0, 1.0, 0.99, 2.0], "600 K": [1.1, 1.1, 1.1, 1.8], "900 K": [1.3, 1.3, 1.3, 1.9]}, "highest_power_factor_over_relaxation_time_1e10_W_per_m_K2_s": {"300 K": 12, "600 K": 33, "900 K": 62}, "doping_at_that_power_factor_per_cm3": {"300 K": 1e+21, "600 K": 1e+21, "900 K": 1e+21}, "seebeck_coefficient_at_that_power_factor_microvolt_per_K": {"300 K": 59, "600 K": 102, "900 K": 141}, "with_a_coefficient_of_at_least_100_microvolt_per_K": {"highest_power_factor_over_relaxation_time_1e10_W_per_m_K2_s": {"300 K": 11}, "doping_at_that_power_factor_per_cm3": {"300 K": 5e+19}, "seebeck_coefficient_at_that_power_factor_microvolt_per_K": {"300 K": 166}}, "gap_of_these_bands_eV": 0.1}, "ground_state": {"method": "r²SCAN+rVV10", "program": "dft", "energy_above_hull_meV_per_atom": 0, "magnetic_order": "none"}, "notes_on_the_results": {"notes": ["The undoped crystal's own electrons and holes change the coefficient by 10 μV/K or more up to 10¹⁹ per cm³ at 300 K, up to 10²⁰ at 600 K and up to 10²⁰ at 900 K, and the second set's often at heavier doping and lower temperature too. Those values, of which some even have their sign reversed, hang on the gap, and on giving electrons and holes the same relaxation time. r²SCAN usually makes a gap too narrow. HSE06 gives these bands a gap of 0.11 eV.", "The bands have a gap of 0.10 eV, against a gap of 0.88 eV without spin–orbit coupling. A narrow gap or an overlap can change much with the method, and these results with it.", "Within 0.3 eV of their top, the valence bands have maxima at a point near k = (0, 0.08, 0.39) (4 valleys), at a point near k = (0, 0.08, 0.39) (2 valleys), at Γ (one valley, 0.01 eV lower) and at a point near k = (0.2, 0.09, 0.08) (4 valleys, 0.25 eV lower). Here k is in the reciprocal axes of the conventional cell. Valleys with a barrier of under 15 meV between them count as one. Where two bands cross, the interpolation can make the crossing look like a valley.", "The sums count the calculated bands' states within 1.2 eV of the band edges, with BoltzTraP2's limit on the Fermi function's argument (fd._FD_XMAX) set to 60. For the second set, our script finds the mean squared velocity at each energy in bins of 0.005 meV, on up to eight randomly shifted k-meshes.", "BoltzTraP2 interpolated the bands from 1,383 k-points that symmetry leaves distinct, and misses further points near the edges by about 1 meV. The crystal's lattice planes lie up to 10.7 Å apart, so each k-point near a band edge was put on a line of 12 across the zone, at right angles to those planes. As a check, the sums were repeated with lines of half as many, and with a Fourier series that is smoother from one line to the next, and on a coarser mesh of the interpolated bands, each time with other random shifts. That changes the given tables of Seebeck coefficients and conductivities by 2% or less, with a coefficient's size taken as at least 86 μV/K and at most 500.", "The highest power factor is sought among the dopings of 10¹⁷ to 10²¹ per cm³ that give the coefficient the carriers' own sign, and leave the Fermi level within 0.5 eV of the gap. At 300, 600 and 900 K it is still rising at one of those limits. At 300 K its coefficient is under 100 μV/K in size, so the carriers' own conduction of heat would leave a poor thermoelectric.", "The remaining notes are on the crystal's structure and ground state.", "The crystal's relaxation began in space group C2/m with 5 atoms in the primitive cell, and ended within 0.03 Å of the higher symmetry of space group P-3m1."]}, "run_times": {"this_property": ["r²SCAN single point, 2 runs (5 atoms): 6 s (54 k-points) and 10 s (243 k-points) on 4 vCPUs (AMD EPYC).", "r²SCAN single point with band energies, 2 runs (5 atoms, 120 k-points): 9 s (bands at 31 k-points) and 18 s (bands at 164 k-points) on 4 vCPUs (AMD EPYC).", "r²SCAN+SOC single point with band energies, 4 runs (5 atoms, 120 k-points): from 17 s (bands at 70 k-points) to 28 s (bands at 198 k-points) on 16 vCPUs (AMD EPYC), summing to 89 s.", "r²SCAN+SOC single point with band energies, 4 runs (5 atoms, 120 k-points): from 2.2 min (bands at 215 k-points) to 2.9 min (bands at 214 k-points) on 4 vCPUs (Intel Xeon), summing to 10 min.", "BoltzTraP2, band interpolation and Boltzmann transport, 2 runs (5 atoms, 7 bands, 1,383 irreducible k-points): 77 s to 1.7 min each on 16 vCPUs (AMD EPYC).", "BoltzTraP2, band interpolation and Boltzmann transport, 2 runs (5 atoms, 7 bands): 49 s (1,383 irreducible k-points) and 93 s (1,026 irreducible k-points) on 4 vCPUs (AMD EPYC).", "BoltzTraP2, band interpolation and search for valleys (5 atoms, 7 bands, 530 irreducible k-points): 26 s on 4 vCPUs (AMD EPYC).", "Together these used 2.1 vCPU-hours."]}}